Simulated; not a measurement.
{"formula": "MnPaNpO6", "space_group": "P2_1/c", "property": "relaxed structure and formation energy", "method": {"name": "r²SCAN+U (U = 1.7 eV on Mn and 1 eV on Np)", "program": "dft", "known_error": "On 18 oxides and halides of Np and Pu in our tests, each left out of the fit of its elements' energies, it missed measured formation enthalpies by 0.04 eV per atom on average, but, partly against estimated enthalpies, it put some halides 0.05 to 0.27 too low."}, "notes": ["A learned potential took the relaxation's first steps, and DFT finished it. No distortion of lower symmetry was looked for, except any that an order of spins or orbitals brings, so the crystal may be unstable against one.", "The values with spin–orbit coupling rest on a further run, with no atom moved and the spins started along c. All the others leave it out.", "The hull is built from a list of measured and predicted phases of these elements, in the same method. Most of those were relaxed by a learned potential and then loosely by DFT, which in a few left the potential's cell as it was.", "The energies of the metals with a U, and of O₂, F₂ and Cl₂, each have a shift that is fitted to measured formation enthalpies.", "A label such as O1 counts that element's sites, in the structure's order.", "The formation energy is relative to Mn's fitted energy, tetragonal Pa, Np's fitted energy and O₂'s fitted energy.", "Our list of phases has no other structure of this formula, so none was compared.", "Few compounds of Pa have been made, so a missing competing phase is likelier than usual.", "The moments on neptunium are the spins alone, without the orbital moment, which opposes the spin and is usually as large or larger. The real moments on neptunium, and their order, may be quite different, or they may vanish.", "Protactinium and neptunium have no stable isotopes, so this crystal is radioactive.", "Its gap is called direct or indirect in the zone of the magnetic cell, which is twice as large as the crystal's primitive cell and folds its bands.", "The formation energy isn't corrected for spin–orbit coupling.", "In our tests on oxides, the gap in r²SCAN with a U missed measured ones by 0.5 eV on average, and was about as often too wide as too narrow.", "r²SCAN+U can choose the wrong magnetic order, or give one to a crystal that really has none."], "caution": "Some of these results are doubtful; see the notes after them.", "values": {"formation_energy_eV_per_atom": -3.197, "energy_above_hull_meV_per_atom": 123, "band_gap_eV": 1.66, "gap_is_direct": true, "least_direct_gap_eV": 1.66, "density_g_per_cm3": 8.12, "volume_Å3_per_atom": 14.07, "magnetic_order": "antiferromagnetic", "kind_of_order_is_decided_in_this_method": false, "net_moment_μB_per_formula_unit": 0.0, "band_gap_with_spin_orbit_eV": 1.6, "dimensions_of_bonding": 3, "is_polar": false, "nearest_neighbours_Å": {"Mn–O": 2.01, "Np–O": 2.03, "Pa–O": 2.08}, "neighbours": {"Mn": "4 O (2 at 2.01, 1 at 2.04 and 1 at 2.05 Å) [MnO₄, with angles of 93 to 120°]", "Pa": "7 O at 2.08 to 2.44 Å", "Np": "7 O at 2.03 to 2.48 Å", "O1 and O2": "1 Mn at 2.01 Å, 1 Pa at 2.08 to 2.17 Å and 1 Np at 2.27 to 2.48 Å", "O3 and O6": "1 Np at 2.03 to 2.08 Å, 1 Mn at 2.04 to 2.05 Å and 1 Pa at 2.37 to 2.44 Å", "O4": "2 Np at 2.24 and 2.30 Å and 1 Pa at 2.25 Å", "O5": "2 Pa at 2.22 and 2.30 Å and 1 Np at 2.26 Å"}, "shortest_distances_of_other_pairs_Å": {"Pa–Np": 3.6, "Mn–Np": 3.6, "Np–Np": 3.63, "Mn–Pa": 3.68, "Pa–Pa": 3.71}, "lowest_mixture_of_other_formulas": [{"formula": "MnPaO4", "space_group": "P2/c", "share_of_atoms": 0.667, "formation_energy_eV_per_atom": -3.149, "structure_is_by_analogy": true}, {"formula": "NpO2", "space_group": "Fm-3m", "share_of_atoms": 0.333, "formation_energy_eV_per_atom": -3.662, "structure_is_from": "the Materials Project"}], "energy_above_that_mixture_meV_per_atom": 123}, "structure": {"cell": {"a": 5.837, "b": 10.45, "c": 8.463, "beta": 101.12}, "sites": [["Mn", "4e", 0.1811, 0.2456, 0.4788], ["Pa", "4e", 0.2671, 0.5748, 0.3475], ["Np", "4e", 0.2875, 0.5807, 0.8477], ["O", "4e", 0.0827, 0.0946, 0.8516], ["O", "4e", 0.0854, 0.7449, 0.4022], ["O", "4e", 0.0965, 0.0813, 0.3507], ["O", "4e", 0.3887, 0.5488, 0.1134], ["O", "4e", 0.3922, 0.5418, 0.6088], ["O", "4e", 0.4946, 0.24, 0.6378]], "relaxed_in": "r²SCAN+U (U = 1.7 eV on Mn and 1 eV on Np)", "before_relaxation": {"source": "a calculated one from the Alexandria database", "space_group": "P-31c", "cell": {"a": 5.853, "c": 8.911}, "sites": [["Mn", "2b", 0, 0, 0], ["Pa", "2c", "1/3", "2/3", 0.25], ["Np", "2d", "2/3", "1/3", 0.25], ["O", "12i", 0.0058, 0.3489, 0.634]]}}, "notes_on_the_results": {"notes": ["The lowest orders lie so close that the rougher and the final runs rank them differently, so the kind of order isn't decided.", "The crystal's relaxation began in space group P-31c with 18 atoms in the primitive cell, and didn't keep that symmetry.", "Through its 4 O, Mn shares corners with 4 Pa and 4 Np. Through its 7 O, Pa shares edges with 1 Pa and 3 Np, and corners with 4 Mn and 2 Np. Through its 7 O, Np shares edges with 3 Pa and 1 Np, and corners with 4 Mn and 2 Pa.", "Against the structure on which the magnetic orders were first compared, the lowest one's relaxation strains the crystal by up to 11.6% and shifts atoms by up to 1.86 Å.", "Occupations of the d and f shells' natural orbitals, out of 1 for each spin, with U = 1.7 eV on Mn and 1 eV on Np: Mn, majority 0.99 × 2, 0.98, 0.97 × 2 and minority 0.09, 0.07 × 2, 0.04, 0.03; Np, majority 0.99 × 2, 0.41, 0.19, 0.17, 0.11, 0.07 and minority 0.21, 0.13, 0.11, 0.09, 0.07, 0.04, 0.03. These 5f orbitals are found without spin–orbit coupling, which would mix them, so the real states are combinations of them.", "The electrons with a U may settle in several states, and this is the lowest that a search found in this cell. The orbitals with a U have less symmetry than the starting structure, and the atoms were free to follow. An order of f orbitals can distort a crystal far more here than it really does."]}, "run_times": {"relaxation_and_ground_state": ["The learned potential PET-OMat, first guess at the structure, which DFT may not use (18 atoms): 7 s on 4 vCPUs (AMD EPYC).", "r²SCAN+U single point, 26 runs (spin-polarised): from 33 s (18 atoms, 24 k-points, light settings) to 5.8 min (36 atoms, 12 k-points, light settings) on 4 vCPUs, summing to 43 min.", "r²SCAN+U single point, 34 runs (spin-polarised): from 28 s (18 atoms, 192 k-points) to 35 min (72 atoms, 48 k-points) on 16 vCPUs (Intel Xeon), summing to 2.7 h.", "r²SCAN+U single point (72 atoms, 40 k-points, spin-polarised): 7.9 min on 32 vCPUs (Intel Xeon).", "r²SCAN+U search for the lowest filling of the orbitals, 2 runs (18 atoms, 12 k-points, spin-polarised, light settings): 44 s to 2.8 min each on 4 vCPUs (Intel Xeon).", "r²SCAN+U search for the lowest filling of the orbitals (72 atoms, 4 k-points, spin-polarised, light settings): 3.1 min on 16 vCPUs (Intel Xeon).", "r²SCAN+U relaxation, 13 runs (spin-polarised): from 87 s (18 atoms, 48 k-points, 6 steps) to 88 min (72 atoms, 12 k-points, 40 steps) on 16 vCPUs (Intel Xeon), summing to 5.1 h.", "r²SCAN+U relaxation (18 atoms, 160 k-points, spin-polarised, 19 steps): 39 min on 32 vCPUs (Intel Xeon).", "r²SCAN+U relaxation, with its SCF unconverged, 2 runs (spin-polarised): 6.2 min (36 atoms, 45 k-points) and 8.6 min (18 atoms, 160 k-points, 1 step) on 16 vCPUs (Intel Xeon).", "r²SCAN+U relaxation, unconverged (36 atoms, 45 k-points, spin-polarised, 30 steps): 2.2 h on 32 vCPUs (Intel Xeon).", "r²SCAN+U relaxation, unconverged, 2 runs (spin-polarised, 30 steps): 51 min (36 atoms, 45 k-points) and 99 min (72 atoms, 24 k-points) on 16 vCPUs (Intel Xeon).", "r²SCAN+U single point with band energies (72 atoms, 48 k-points, bands at 49 k-points, spin-polarised): 13 min on 32 vCPUs (Intel Xeon).", "r²SCAN+U single point with band energies, 2 runs (72 atoms, spin-polarised): 5.4 min (12 k-points, bands at 11 k-points) and 14 min (48 k-points, bands at 10 k-points) on 16 vCPUs (Intel Xeon).", "r²SCAN+U+SOC single point with band energies (72 atoms, 12 k-points, bands at 11 k-points): 59 min on 32 vCPUs (Intel Xeon).", "Together these used 311 vCPU-hours."]}}